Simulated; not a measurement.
{"formula": "Ba2CuAsP", "space_group": "Pmmn", "property": "optical response and colour of a metal", "method": {"name": "r²SCAN+rVV10", "program": "dft", "known_error": "In our tests on 21 metals, its reflectance near 633 nm missed the measured one by 4 percentage points in the median, but by 19 to 28 in copper, TiN and AuAl₂, and in an earlier test by 38 in VN."}, "notes": ["The spectrum is that of independent particles, without local fields or spin–orbit coupling. The free electrons' damping isn't calculated, but taken as 0.1 eV. The transitions between bands are smeared by 0.1 eV, and their lifetimes, which would smooth peaks and dips, are left out.", "A reflectance is a flat surface's at normal incidence, and the colour is that of its mirror reflection in daylight. They and ε are means over polarisations. The film is free-standing and has that mean ε, and the sunlight is AM1.5G. The sphere is far smaller than the wavelength, and a value for a range is a mean over photon energy. The dip is the lowest clear local minimum from 390 to 750 nm, and its place is only rough.", "r²SCAN+rVV10 puts the filled d bands of Cu too high, so any transitions from them begin too low, in a true metal by some tenths of an eV.", "The lowest plasmon is taken as the first energy at which ε₁ rises through zero with an ε₂ under 2, or under 5 if that zero is sharp. The strongest peak of energy loss can lie far higher."], "structure": {"origin_choice": 2, "cell": {"a": 4.081, "b": 8.784, "c": 7.951}, "sites": [["Ba", "4e", 0.25, 0.0256, 0.2453], ["Cu", "2a", 0.25, 0.25, 0.601], ["As", "2a", 0.25, 0.25, 0.8975], ["P", "2b", 0.25, 0.75, 0.5362]], "relaxed_in": "r²SCAN+rVV10", "starting_structure": "a calculated one from the Alexandria database"}, "values": {"unscreened_plasma_energy_of_free_electrons_eV": 2.31, "least_unscreened_plasma_energy_over_polarisations_eV": 0.98, "polarisation_of_plasmon_and_onset": "along a", "lowest_plasmon_eV": 1.37, "interband_onset_eV": null, "width_of_clear_window_above_plasmon_eV": 0.0, "reflectance_percent": {"450 nm": 30, "550 nm": 33, "633 nm": 30, "650 nm": 30}, "permittivity_at_633_nm": {"ε1": 6.3, "ε2": 6.1}, "dip_in_reflectance": {"wavelength_nm": 700, "reflectance_percent": 30}, "interband_ε2": {"0.5 eV": 9.7, "0.75 eV": 8.9, "1 eV": 4.0, "1.25 eV": 2.0, "1.5 eV": 8.2, "2 eV": 6.0, "3 eV": 5.9, "5 eV": 7.1}, "colour_CIELAB": {"L*": 64, "a*": -6, "b*": 2, "C*": 6}, "sunlight_absorbed_by_an_opaque_piece_percent": 66, "daylight_through_a_10_nm_film_percent": 51, "width_of_hyperbolic_range_eV": 0.39, "absorption_of_a_small_sphere_in_water_um2_per_um3": {"400 to 700 nm": 16, "700 to 1350 nm": 7.5}, "mean_interband_ε2_from_800_to_2500_nm": 5.9}, "ground_state": {"method": "r²SCAN+rVV10", "program": "dft", "energy_above_hull_meV_per_atom": 61, "magnetic_order": "none"}, "notes_on_the_results": {"notes": ["The free electrons' plasma energy is 2.31 eV (3.6 along a, 1.0 along b and 1.4 along c). The plasmon is given for light polarised along a, where the crystal conducts best. With the transitions between bands, the lowest plasmon lies at 1.37 eV, where that polarisation's ε₁ rises through zero and ε₂, with the free electrons' part, is 3.0. With such a loss a zero counts only if its width is under a fifth of its energy, and this one's width is 0.22 eV, which depends on the assumed damping. By axis, the lowest plasmons are: 1.37 eV along a, none under 8 eV (a zero at 0.29 eV is too damped) along b and none under 8 eV (a zero at 0.53 eV is too damped) along c.", "Up to 8 eV, the mean ε₂ of the transitions between bands has local peaks of 8.3 at 1.6 eV, 7.4 at 2.6 eV and 7.7 at 4.5 eV. For light polarised along a, the ε₂ of the transitions between bands is already over 1 at 0.3 eV, the lowest energy that is looked at, so no onset is given. It is over 1 at the plasmon, so no clear window, in which it would stay under 1, opens there.", "At 633 nm, depending on the polarisation, it reflects 33% along a, 29% along b and 28% along c, a contrast of 5 points.", "Between 0.5 and 5 eV, a small sphere of it in water absorbs with its most prominent peak at 1.27 eV, where its cross-section for each volume is 19 μm² per μm³ and ε is −3.3 + 2.4i for the polarisation that absorbs most. By 5 eV that cross-section has risen further, to 46. The sphere's plasmon needs ε₁ near −3.5 and a small ε₂.", "From 0.90 eV to 1.29 eV the crystal is hyperbolic: ε₁ is negative for one polarisation and positive for another, and in both larger in size than ε₂. The loss matters least at 1.12 eV, where ε is −10 + 4.2i along a, 7.9 + 1.3i along b and 12 + 2.2i along c. Its lower end is set by the negative ε₁, and just beyond it ε is −18 + 19i along a. Its upper end is set by the negative ε₁, and just beyond it ε is −2.2 + 2.5i along a."]}, "run_times": {"this_property": ["r²SCAN+rVV10 single point with independent-particle optics (10 atoms, 216 k-points, 108-point k-mesh for the optics, 158 bands, k·p interpolation between the k-points): 1.8 min on 4 vCPUs (AMD EPYC)."]}}